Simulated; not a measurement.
{"formula": "La3TcO6(BO3)", "space_group": "P6_3", "property": "relaxed structure and formation energy", "method": {"name": "r²SCAN", "program": "dft", "known_error": "On oxides and halides in our tests, it missed measured formation enthalpies by 0.07 eV per atom and volumes by 1% on average. Its competing phases and elements may have used any of our builds. Put on one zero, their energies agreed within 0.13 meV per atom in nine of ten, but about one magnetic run in fifty ended in another state."}, "notes": ["A learned potential took the relaxation's first steps, and DFT finished it. No distortion of lower symmetry was looked for, except any that an order of spins or orbitals brings, so the crystal may be unstable against one.", "The hull is built from a list of measured and predicted phases of these elements, in the same method. Most of those were relaxed by a learned potential and then loosely by DFT, which in a few left the potential's cell as it was.", "In our tests the cohesive energies of 22 transition metals missed by 0.4 eV per atom on average, and a compound carries its elements' errors in proportion.", "The density takes Tc's mass number as 98.", "A label such as O1 counts that element's sites, in the structure's order.", "Our list of phases has no other structure of this formula, so none was compared.", "Technetium has no stable isotope, so this crystal is radioactive.", "Its gap is called direct or indirect in the zone of the magnetic cell, which is twice as large as the crystal's primitive cell and folds its bands.", "r²SCAN can choose the wrong magnetic order, or give one to a crystal that really has none."], "caution": "Some of these results are doubtful; see the notes after them.", "structure": {"cell": {"a": 8.799, "c": 5.48}, "sites": [["La", "6c", 0.0927, 0.3724, 0], ["Tc", "2b", "1/3", "2/3", 0.4911], ["B", "2a", 0, 0, 0.3627], ["O", "6c", 0.0432, 0.1744, 0.3676], ["O", "6c", 0.154, 0.6388, 0.2656], ["O", "6c", 0.1635, 0.6582, 0.7148]], "relaxed_in": "r²SCAN", "before_relaxation": {"source": "a guess, made by putting other elements into another crystal's structure, and relaxing or resizing it with learned potentials", "space_group": "P6_3", "cell": {"a": 8.787, "c": 5.469}, "sites": [["La", "6c", 0.0902, 0.3723, 0], ["Tc", "2b", "1/3", "2/3", 0.4919], ["B", "2a", 0, 0, 0.3574], ["O", "6c", 0.041, 0.1737, 0.3637], ["O", "6c", 0.1544, 0.6392, 0.2638], ["O", "6c", 0.1638, 0.6582, 0.7178]]}}, "values": {"formation_energy_eV_per_atom": -3.048, "energy_above_hull_meV_per_atom": 0, "cohesive_energy_eV_per_atom": 6.61, "band_gap_eV": 1.1, "gap_is_direct": false, "least_direct_gap_eV": 1.16, "density_g_per_cm3": 6.05, "volume_Å3_per_atom": 13.12, "magnetic_order": "antiferromagnetic", "kind_of_order_is_decided_in_this_method": true, "net_moment_μB_per_formula_unit": 0.0, "dimensions_of_bonding": 3, "is_polar": true, "nearest_neighbours_Å": {"B–O": 1.38, "Tc–O": 1.91, "La–O": 2.44}, "neighbours": {"La": "9 O at 2.44 to 2.75 Å", "Tc": "6 O (3 at 1.91 and 3 at 1.92 Å) [TcO₆ trigonal prism]", "B": "3 O at 1.38 Å", "O1": "1 B at 1.38 Å and 3 La (1 at 2.55 and 2 at 2.66 Å)", "O2": "1 Tc at 1.92 Å and 3 La (1 at 2.48, 1 at 2.51 and 1 at 2.58 Å)", "O3": "1 Tc at 1.91 Å and 3 La (1 at 2.44, 1 at 2.46 and 1 at 2.75 Å)"}, "shortest_distances_of_other_pairs_Å": {"La–B": 3.05, "La–Tc": 3.59}, "lowest_mixture_of_other_formulas": [{"formula": "LaBO3", "space_group": "Pnma", "share_of_atoms": 0.357, "formation_energy_eV_per_atom": -3.343, "structure_is_from": "the Materials Project"}, {"formula": "La3TcO8", "space_group": "Cmcm", "share_of_atoms": 0.286, "formation_energy_eV_per_atom": -2.936, "structure_is_by_analogy": true}, {"formula": "La4Tc2O11", "space_group": "P4_2/n", "share_of_atoms": 0.202, "formation_energy_eV_per_atom": -2.955, "structure_is_by_analogy": true}, {"formula": "La2Tc2O9", "space_group": "P-1", "share_of_atoms": 0.155, "formation_energy_eV_per_atom": -2.473, "structure_is_by_analogy": true}], "energy_above_that_mixture_meV_per_atom": -35}, "notes_on_the_results": {"notes": ["Through its 9 O, La shares edges with 8 La, 3 Tc and 1 B, and corners with 2 La and 1 B. Through its 6 O, Tc shares edges with 9 La. Through its 3 O, B shares edges with 3 La, and corners with 3 La.", "The formation energy is relative to double hcp La, hcp Tc, α-rhombohedral B and O₂ molecules.", "The relaxed crystal is itself among the listed phases, one built by analogy with a form of La₃WBO₉.", "Without a U, the gap in r²SCAN of a compound with moments on an open d shell can be several times too narrow."]}, "run_times": {"relaxation_and_ground_state": ["The learned potential PET-MAD, first guess at the structure, which DFT may not use (28 atoms): 14 s on 4 vCPUs (AMD EPYC).", "r²SCAN single point, 2 runs (28 atoms): 39 s (96 k-points, light settings) and 61 s (45 k-points, spin-polarised) on 4 vCPUs (Intel Xeon).", "r²SCAN single point, 9 runs (spin-polarised): from 15 s (28 atoms, 200 k-points) to 72 s (56 atoms, 48 k-points, light settings) on 16 vCPUs, summing to 6.4 min.", "r²SCAN relaxation (28 atoms, 96 k-points, spin-polarised, 5 steps): 14 s on 16 vCPUs (AMD EPYC).", "r²SCAN single point with band energies, 3 runs (56 atoms, 100 k-points, spin-polarised): from 53 s (bands at 21 k-points) to 4.1 min (bands at 46 k-points) on 16 vCPUs, summing to 8.9 min.", "Together these used 4.3 vCPU-hours."]}}